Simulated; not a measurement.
{"formula": "PSe", "space_group": "P2_1/c", "property": "refractive index and optical absorption", "method": {"name": "r²SCAN+rVV10 by independent particles, moved to HSE06's gap, without excitons, local fields, phonons or spin–orbit coupling", "program": "dft", "known_error": "In our tests on 54 crystals with direct gaps over 1.2 eV, it missed the refractive index measured below the gap by 3% on average, while Abbe numbers were about a quarter too high, and absorption near the edge was often only half the measured."}, "notes": ["Local fields would lower the index and the absorption most for light polarised perpendicular to its chains.", "The onsets share the error of HSE06's gap. In our tests on 150 semiconductors to which it gave 1 to 4 eV, HSE06 missed the measured gap by 0.3 eV on average, and was up to about 1 eV too narrow in ionic ones.", "Coordinates of k are in the reciprocal axes of the conventional cell.", "The remaining notes are on the crystal's structure and ground state.", "The gap in r²SCAN+rVV10 is typically 20 to 30% too narrow, by our tests."], "caution": "The crystal's structure or ground state is in some doubt; see the notes after the results.", "structure": {"cell": {"a": 11.145, "b": 7.328, "c": 11.443, "beta": 115.52}, "sites": [["P", "4e", 0.17, 0.1941, 0.2413], ["P", "4e", 0.1747, 0.6295, 0.3061], ["P", "4e", 0.2648, 0.0062, 0.1565], ["P", "4e", 0.3271, 0.6922, 0.9467], ["Se", "4e", 0.1059, 0.7141, 0.6149], ["Se", "4e", 0.1945, 0.0521, 0.428], ["Se", "4e", 0.3274, 0.0801, 0.8069], ["Se", "4e", 0.4393, 0.6078, 0.8308]], "relaxed_in": "r²SCAN+rVV10", "starting_structure": "a calculated one from the Materials Project"}, "values": {"refractive_index_at_long_wavelengths": 2.61, "electronic_permittivity": 6.79, "refractive_index_at_589_nm": 2.81, "refractive_index_at_589_nm_by_polarisation": {"at 46° from c": 2.67, "at 20° from a": 2.71, "along b": 3.04}, "birefringence_at_long_wavelengths": 0.286, "birefringence_at_589_nm": 0.376, "abbe_number": 9.1, "onset_of_direct_absorption_at_1_per_μm_eV": 3.01, "onset_above_band_gap_eV": 0.1, "onset_of_direct_absorption_at_10_per_μm_eV": 3.19, "direct_absorption_at_589_nm_per_μm": 0, "efficiency_of_an_ideal_solar_cell_0.5_μm_thick_by_direct_absorption_percent": 4.5}, "ground_state": {"method": "r²SCAN+rVV10", "program": "dft", "energy_above_hull_meV_per_atom": 0, "magnetic_order": "none"}, "notes_on_the_results": {"notes": ["Every transition is moved up by 0.62 eV, which makes the least direct gap 2.97 eV, as in HSE06. The band gap in HSE06 is 2.91 eV, and without phonons nothing is absorbed between the two.", "The transition across r²SCAN+rVV10's least direct gap, at a point near k = (0.25, 0.28, 0.33), is weak: its Kane energy 2|p|²/m is 0.12 eV, as a mean over polarisations. The first transition at that point whose mean Kane energy is 1 eV or more lies 0.89 eV higher.", "The polarisations' onsets lie close together: their spread, from where one reaches 1 per μm to where all do, is 0.06 eV.", "Up to 10 eV, the mean ε₂, smoothed, has peaks of 9.3 at 5.8 eV and 7.7 at 7.4 eV.", "Sunlight (AM1.5G) offers 2.4 mA/cm² above the band gap of 2.91 eV, of which a film 500 nm thick on a mirror, with no reflection at its front, absorbs 1.9 by direct transitions. With only the radiative loss of a perfect absorber with that gap, a film's efficiency would be 4.5%.", "The remaining notes are on the crystal's structure and ground state.", "Learned potentials relaxed some other structures of this formula and put them higher, and DFT didn't calculate them, so one may still be lower."]}, "run_times": {"this_property": ["HSE06 single point with band energies (32 atoms, 12 k-points, bands at 3 k-points): 45 s on 32 vCPUs (AMD EPYC).", "r²SCAN+rVV10 single point with independent-particle optics, 2 runs (32 atoms, 24 k-points): 45 s (1 k-point for the optics, 57 empty bands) and 11 min (151 empty bands) on 16 vCPUs (AMD EPYC).", "Together these used 3.4 vCPU-hours."]}}